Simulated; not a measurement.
{"formula": "YAuSb2", "space_group": "P4/nmm", "property": "Mössbauer parameters", "of": {"nucleus": "121Sb"}, "method": {"name": "r²SCAN", "program": "dft", "known_error": "In our tests its isomer shifts missed 16 measured ones by 0.5 mm/s on average, and its quadrupole couplings missed 83 measured ones of various elements, three of them Sb's, by 10% in the median."}, "notes": ["The parameters are for atoms at rest. Velocities are for the γ ray of 37.13 keV. The coupling is eQVzz, for the ground level's tabulated quadrupole moment Q of −543 mb (Stone, IAEA, INDC(NDS)-0833, 2021). A site's number counts its element's sites in the structure's order.", "The isomer shift is against InSb, from the density at the nucleus by a straight line that is fitted to the measured shifts of 16 sites. In our tests that line put InSb itself at +0.47 mm/s, and not at zero. How well it ranks similar crystals hasn't been tested.", "Spin–orbit coupling is left out, which can move the gradients at and beside Au and Sb. In our tests it moved some heavy elements' by next to nothing, and Bi's in Bi₂Se₃ by over half."], "structure": {"origin_choice": 2, "cell": {"a": 4.354, "c": 10.23}, "sites": [["Y", "2c", 0.25, 0.25, 0.2563], ["Au", "2a", 0.75, 0.25, 0], ["Sb", "2b", 0.75, 0.25, 0.5], ["Sb", "2c", 0.25, 0.25, 0.8176]], "relaxed_in": "r²SCAN", "starting_structure": "a calculated one from the Alexandria database"}, "values": {"sites": {"Sb1": {"isomer_shift_mm_per_s": -1.41, "quadrupole_coupling_mm_per_s": 14.38, "Vzz_1e21_V_per_m2": -32.8, "asymmetry": 0, "Vzz_axis": "along c"}, "Sb2": {"isomer_shift_mm_per_s": 0.31, "quadrupole_coupling_mm_per_s": -7.25, "Vzz_1e21_V_per_m2": 16.5, "asymmetry": 0, "Vzz_axis": "along c"}}, "mean_isomer_shift_mm_per_s": -0.55}, "ground_state": {"method": "r²SCAN", "program": "dft", "energy_above_hull_meV_per_atom": 65, "magnetic_order": "none"}, "notes_on_the_results": {"notes": ["By Löwdin's projections, Sb1's valence shell holds 1.69 s and 3.42 p electrons, of which the p orbital along the axis of Vzz holds 1.37 electrons, and the two across it 1.02 each on average; Sb2's valence shell holds 1.62 s and 3.78 p electrons, of which the p orbital along the axis of Vzz holds 1.19 electrons, and the two across it 1.30 each on average. These counts move charge from anions to cations, so they compare only between sites with like neighbours, and to about 0.03 electron. In our tests such counts followed large changes of a gradient, but not always those of about 10%. In a few test crystals an s electron was worth about −19 mm/s of shift, and a p electron +1."]}, "run_times": {"this_property": ["r²SCAN single point with electric field gradients (8 atoms, 2,028 k-points): 12 s on 16 vCPUs (AMD EPYC).", "r²SCAN single point with electric field gradients (8 atoms, 968 k-points): 23 s on 4 vCPUs (Intel Xeon).", "r²SCAN single point (8 atoms, 432 k-points): 20 s on 4 vCPUs (AMD EPYC).", "Together these used 6.1 vCPU-minutes."]}}